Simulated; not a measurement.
{"material": "Zr on AlGaSb₂(001)", "family": "semiconductors under one contact", "design": {"semiconductor": "AlGaSb2", "face": "(001)", "contact": "Zr"}, "name": "Zr on AlGaSb₂(001)", "semiconductor": "AlGaSb2", "semiconductor_face": "(001)", "contact": "Zr", "contact_structure": "hcp", "contact_space_group": "P6_3/mmc", "spin": "none, so any magnetic order is left out", "terminating_element": null, "segregated_element": null, "method": "Periodic cells of alternating semiconductor and contact, each with two interfaces and its own orientation of the contact, which takes the strain. The learned potential PET-MAD chose each cell's endings and arrangement. Our DFT code then relaxed all but the semiconductor's middle in r²SCAN (PAW, 480 eV). A barrier joins r²SCAN's Fermi level to the bulk's HSE06 band edges through the electrostatic potential in that middle, with spin–orbit coupling in the valence edge. It and the interface energy are means of the cell's two interfaces. The interface energy is against the bulk semiconductor and the strained contact, whose strain energy is the learned potential's, at the chemical potentials given, which are in the middle of any range that is left free, and against the pure element for any added atoms. That with no reservoir has each cell at the potentials that favour it least, of those that the two crystals allow with the difference between the two mixed elements held as given. A relaxation has settled once its forces are under 0.12 eV/Å and the next step promises under 0.03 eV, or once they are under 0.35 eV/Å and two steps have gained under 0.03 eV.", "check_against_measurements": {"summary": "The calculated electron barriers were compared with 84 published values, for cleanly laid metals and a few silicides on 16 semiconductors, and their difference between two semiconductors under one contact was 0.42 eV off (root mean square), or 0.38 eV without two partly finished cases. Diamond, SiC, GaN and ZnO were then set aside, as their barriers had been 0.6 to 1.2 eV off in separate checks of changing the contact, and on the other eleven it was 0.30 eV off, against 0.58 eV for predicting none, with barriers that were 0.16 eV too low on average, and nearly 0.4 eV on ZnS, ZnTe and CdTe. The difference between two contacts on one III–V crystal was worse than predicting none, and so was that between two nitrides or other such compounds on Si or Ge. On Ge, counting a later comparison, six of the seven contacts that were calculated under 0.35 eV measure 0.49 to 0.60. The ordered alloys, InAs, GaSb, AlSb, AlP, BP, BAs, BeTe, CdSe, the polar faces of CdS, compound contacts on any of these but Si and Ge, hole barriers, interface energies and the effect of changing the face are unchecked.", "properties": {"electron barrier": {"bar": "missed, with an error in a change of 0.42 eV, against a bar of 0.40 and 1.50 for predicting no change, once two partly finished cases are counted", "least_change_taken_as_resolved": "0.45 eV"}}, "failed": {"a barrier's change between two contacts on one III–V crystal": "an error in a change of 0.22 eV, against a bar of 0.40 and 0.17 for predicting no change", "a barrier's change between two nitrides or other such compounds on Si or Ge": "an error in a change of 0.36 eV, against a bar of 0.40 and 0.26 for predicting no change"}}, "notes": ["every interface is clean and at 0 K; the search lets the outer 3 to 4 Å of each crystal mix, which for a reactive metal can take up most or all of the contact, as that may be only 11 Å thick", "the search is short and can miss the lowest arrangement, and the barriers have no image lowering or band bending", "the k-mesh is shifted to leave out the zone's centre, so states at a band's very edge aren't sampled; a negative barrier means that the Fermi level lies in the band, and its size is rough", "VASP supplied the band edges' small steps from the k-mesh to the true extrema, and the spin–orbit shift", "the two mixed elements' chemical potentials differ as the energies of formation of AlSb and GaSb do, or as nearly as the contact allows", "AlGaSb₂ is an ordered crystal, which stands for the alloy with equal parts", "a parent compound's calculated gap is 0.2 to 0.4 eV too narrow, so this crystal's is probably narrower than the real alloy's"], "caution": "Some of these results are doubtful; see the notes after them.", "electron_barrier_eV": 0.39, "hole_barrier_eV": 0.45, "hse06_band_gap_eV": 0.85, "interface_energy_J_per_m2": -0.56, "interface_energy_with_no_reservoir_J_per_m2": -0.48, "values_are": "means over the cells", "cells_without_a_result": 0, "barrier_standard_error_eV": 0.07, "barrier_standard_error_is": "from the difference between a cell's two interfaces", "chemical_potentials_against_the_elements_eV": {"Al": -0.3, "Ga": -0.23, "Sb": -0.23, "Zr": 0.0}, "cells": [{"contact_face": "(10-11)", "contact_strains_percent": [2.7, -2.9], "area_angstrom2": 57.0, "formula": "Al12Ga14Sb27Zr34", "electron_barrier_eV": 0.31, "hole_barrier_eV": 0.54, "interface_energy_J_per_m2": -0.55, "rough_electron_barriers_at_the_semiconductors_upper_and_lower_faces_from_the_field_in_its_middle_eV": [0.59, 0.03], "depth_of_the_deepest_atom_whose_bonding_differs_from_the_bulks_angstrom": 4.6, "k_mesh": [4, 4, 1], "largest_force_eV_per_angstrom": 0.046, "relaxation_settled": true, "thickest_mixed_layer_angstrom": 3.2, "contact_atoms": 34, "contact_atoms_over_3.6_angstrom_from_the_semiconductors": 14, "structure_from_the_learned_potential": {"lattice_angstrom": [[4.358, 4.358, 0.0], [-8.716, 4.358, 0.0], [-3.795, 2.629, 39.728]], "species": ["Zr", "Zr", "Zr", "Zr", "Zr", "Zr", "Ga", "Zr", "Zr", "Zr", "Zr", "Zr", "Sb", "Ga", "Sb", "Zr", "Sb", "Zr", "Al", "Al", "Al", "Sb", "Sb", "Sb", "Ga", "Ga", "Ga", "Sb", "Sb", "Sb", "Al", "Al", "Al", "Sb", "Sb", "Sb", "Ga", "Ga", "Ga", "Sb", "Sb", "Sb", "Al", "Al", "Al", "Sb", "Sb", "Sb", "Ga", "Ga", "Ga", "Sb", "Sb", "Sb", "Al", "Al", "Al", "Sb", "Sb", "Sb", "Ga", "Ga", "Zr", "Sb", "Zr", "Zr", "Ga", "Sb", "Sb", "Zr", "Zr", "Zr", "Zr", "Zr", "Zr", "Zr", "Zr", "Zr", "Zr", "Zr", "Zr", "Zr", "Zr", "Zr", "Zr", "Zr", "Zr"], "cartesian_positions_angstrom": [[-1.134, 6.024, -17.589], [-3.875, 7.432, -17.475], [1.817, 4.545, -17.345], [-5.491, 4.842, -17.164], [-2.468, 3.322, -17.138], [0.28, 1.747, -16.705], [-4.548, 2.777, -15.253], [2.953, 2.938, -14.899], [-0.232, 4.333, -14.824], [-6.916, 3.967, -14.78], [-3.333, 5.262, -14.766], [-2.147, 1.812, -14.422], [0.519, 1.839, -13.553], [1.684, 4.221, -12.568], [-5.321, 5.214, -12.518], [-4.69, 2.356, -12.494], [-1.956, 4.13, -12.313], [-4.268, 8.076, -12.071], [-2.053, 1.737, -11.028], [2.072, 2.44, -10.747], [-2.354, 6.358, -10.693], [-4.3, 2.142, -9.361], [-0.076, 2.106, -9.242], [-4.466, 6.606, -9.108], [-4.358, 4.278, -7.724], [0.014, 0.036, -7.605], [-0.014, 4.362, -7.733], [-6.537, 4.358, -6.152], [2.179, 4.358, -6.152], [-2.179, 4.358, -6.152], [-2.179, 6.537, -4.608], [-6.537, 6.537, -4.608], [-2.179, 2.179, -4.608], [-4.358, 2.179, -3.064], [-4.358, 6.537, -3.064], [0.0, 2.179, -3.064], [-4.358, 4.358, -1.532], [0.0, 0.0, -1.532], [0.0, 4.358, -1.532], [-6.537, 4.358, 0.0], [2.179, 4.358, 0.0], [-2.179, 4.358, 0.0], [-2.179, 6.537, 1.544], [-6.537, 6.537, 1.544], [-2.179, 2.179, 1.544], [-4.358, 2.179, 3.088], [-4.358, 6.537, 3.088], [0.0, 2.179, 3.088], [-4.358, 4.358, 4.62], [0.0, 0.0, 4.62], [0.0, 4.358, 4.62], [-6.537, 4.358, 6.152], [2.179, 4.358, 6.152], [-2.179, 4.358, 6.152], [-2.043, 6.565, 7.72], [-6.732, 6.533, 7.615], [-2.114, 2.155, 7.765], [-4.451, 6.381, 8.859], [0.024, 2.07, 9.424], [-4.23, 2.522, 9.363], [-1.015, 4.475, 9.967], [-4.538, 8.106, 10.771], [-3.507, 4.91, 11.101], [1.824, 4.171, 12.439], [-0.494, 6.074, 12.336], [0.263, 1.409, 12.509], [-3.331, 7.173, 12.777], [-5.669, 4.622, 12.902], [-2.049, 3.27, 12.918], [-5.647, 6.999, 14.676], [-2.732, 5.472, 14.877], [0.092, 4.047, 14.913], [-1.667, 1.394, 15.199], [-7.456, 4.318, 15.291], [-4.522, 2.891, 15.232], [-4.928, 5.188, 17.319], [0.839, 2.271, 17.267], [-2.1, 3.704, 17.385], [-2.179, 6.826, 17.701], [3.54, 3.917, 17.651], [0.622, 5.385, 17.756], [-7.094, 4.712, 19.743], [-1.277, 1.825, 19.724], [-4.198, 3.305, 19.929], [-4.296, 6.362, 20.181], [1.493, 3.439, 20.104], [-1.44, 4.939, 20.218]]}, "structure_relaxed_in_r2scan": {"lattice_angstrom": [[4.358, 4.358, 0.0], [-8.716, 4.358, 0.0], [-3.769, 2.702, 39.741]], "species": ["Zr", "Zr", "Zr", "Zr", "Zr", "Zr", "Ga", "Zr", "Zr", "Zr", "Zr", "Zr", "Sb", "Ga", "Sb", "Zr", "Sb", "Zr", "Al", "Al", "Al", "Sb", "Sb", "Sb", "Ga", "Ga", "Ga", "Sb", "Sb", "Sb", "Al", "Al", "Al", "Sb", "Sb", "Sb", "Ga", "Ga", "Ga", "Sb", "Sb", "Sb", "Al", "Al", "Al", "Sb", "Sb", "Sb", "Ga", "Ga", "Ga", "Sb", "Sb", "Sb", "Al", "Al", "Al", "Sb", "Sb", "Sb", "Ga", "Ga", "Zr", "Sb", "Zr", "Zr", "Ga", "Sb", "Sb", "Zr", "Zr", "Zr", "Zr", "Zr", "Zr", "Zr", "Zr", "Zr", "Zr", "Zr", "Zr", "Zr", "Zr", "Zr", "Zr", "Zr", "Zr"], "cartesian_positions_angstrom": [[-1.141, 6.006, -17.574], [-3.865, 7.46, -17.509], [1.88, 4.508, -17.364], [-5.459, 4.837, -17.147], [-2.443, 3.272, -17.127], [0.35, 1.785, -16.706], [-4.518, 2.787, -15.262], [3.002, 2.924, -14.834], [-0.224, 4.343, -14.83], [-6.908, 3.946, -14.773], [-3.336, 5.219, -14.764], [-2.137, 1.825, -14.38], [0.543, 1.822, -13.575], [1.689, 4.227, -12.547], [-5.347, 5.169, -12.46], [-4.711, 2.346, -12.523], [-1.965, 4.141, -12.352], [-4.243, 8.093, -12.058], [-2.104, 1.796, -11.005], [2.067, 2.408, -10.76], [-2.373, 6.329, -10.699], [-4.338, 2.139, -9.36], [-0.082, 2.104, -9.245], [-4.479, 6.609, -9.1], [-4.362, 4.286, -7.719], [0.016, 0.034, -7.603], [-0.013, 4.354, -7.731], [-6.537, 4.358, -6.152], [2.179, 4.358, -6.152], [-2.179, 4.358, -6.152], [-2.179, 6.537, -4.608], [-6.537, 6.537, -4.608], [-2.179, 2.179, -4.608], [-4.358, 2.179, -3.064], [-4.358, 6.537, -3.064], [0.0, 2.179, -3.064], [-4.358, 4.358, -1.532], [0.0, 0.0, -1.532], [0.0, 4.358, -1.532], [-6.537, 4.358, 0.0], [2.179, 4.358, 0.0], [-2.179, 4.358, 0.0], [-2.179, 6.537, 1.544], [-6.537, 6.537, 1.544], [-2.179, 2.179, 1.544], [-4.358, 2.179, 3.088], [-4.358, 6.537, 3.088], [0.0, 2.179, 3.088], [-4.358, 4.358, 4.62], [0.0, 0.0, 4.62], [0.0, 4.358, 4.62], [-6.537, 4.358, 6.152], [2.179, 4.358, 6.152], [-2.179, 4.358, 6.152], [-2.04, 6.556, 7.724], [-6.714, 6.536, 7.639], [-2.106, 2.148, 7.764], [-4.428, 6.401, 8.893], [0.013, 2.163, 9.442], [-4.216, 2.543, 9.356], [-1.071, 4.541, 9.969], [-4.484, 8.182, 10.713], [-3.56, 4.851, 11.141], [1.81, 4.188, 12.455], [-0.476, 6.089, 12.333], [0.21, 1.421, 12.506], [-3.363, 7.14, 12.776], [-5.771, 4.64, 12.854], [-2.076, 3.326, 12.996], [-5.669, 6.996, 14.692], [-2.681, 5.511, 14.975], [0.103, 4.062, 14.954], [-1.697, 1.385, 15.211], [-7.465, 4.29, 15.296], [-4.507, 2.975, 15.18], [-4.909, 5.221, 17.328], [0.79, 2.288, 17.315], [-2.138, 3.72, 17.425], [-2.116, 6.856, 17.759], [3.547, 3.906, 17.642], [0.634, 5.404, 17.768], [-7.077, 4.755, 19.731], [-1.258, 1.839, 19.761], [-4.172, 3.356, 19.966], [-4.214, 6.428, 20.2], [1.547, 3.482, 20.133], [-1.354, 4.951, 20.243]]}}, {"contact_face": "(10-11)", "contact_strains_percent": [5.0, -5.0], "area_angstrom2": 76.0, "formula": "Al16Ga16Sb36Zr41", "electron_barrier_eV": 0.43, "hole_barrier_eV": 0.41, "interface_energy_J_per_m2": -0.62, "depth_of_the_deepest_atom_whose_bonding_differs_from_the_bulks_angstrom": 4.6, "k_mesh": [4, 2, 1], "largest_force_eV_per_angstrom": 0.098, "relaxation_settled": true, "thickest_mixed_layer_angstrom": 2.7, "contact_atoms": 41, "contact_atoms_over_3.6_angstrom_from_the_semiconductors": 16, "structure_from_the_learned_potential": {"lattice_angstrom": [[4.358, 4.358, 0.0], [-8.716, 8.716, 0.0], [4.142, -2.364, 37.58]], "species": ["Zr", "Zr", "Zr", "Zr", "Zr", "Zr", "Zr", "Zr", "Sb", "Sb", "Sb", "Sb", "Zr", "Zr", "Zr", "Zr", "Al", "Al", "Zr", "Al", "Al", "Sb", "Sb", "Sb", "Sb", "Ga", "Ga", "Ga", "Ga", "Sb", "Sb", "Sb", "Sb", "Al", "Al", "Al", "Al", "Sb", "Sb", "Sb", "Sb", "Ga", "Ga", "Ga", "Ga", "Sb", "Sb", "Sb", "Sb", "Al", "Al", "Al", "Al", "Sb", "Sb", "Sb", "Sb", "Ga", "Ga", "Ga", "Ga", "Sb", "Sb", "Sb", "Sb", "Al", "Al", "Al", "Al", "Sb", "Sb", "Sb", "Sb", "Ga", "Ga", "Ga", "Ga", "Zr", "Zr", "Zr", "Zr", "Sb", "Sb", "Sb", "Sb", "Zr", "Zr", "Zr", "Zr", "Zr", "Zr", "Zr", "Zr", "Zr", "Zr", "Zr", "Zr", "Zr", "Zr", "Zr", "Zr", "Zr", "Zr", "Zr", "Zr", "Zr", "Zr", "Zr", "Zr"], "cartesian_positions_angstrom": [[-8.268, 9.08, -15.414], [-6.06, 11.25, -15.332], [-2.258, 6.401, -15.147], [-0.024, 8.512, -15.018], [-1.912, 2.36, -15.218], [-4.156, 8.796, -15.221], [-6.344, 6.586, -15.074], [0.249, 4.55, -14.942], [2.782, 4.558, -13.155], [-6.354, 9.052, -13.19], [-2.133, 8.5, -12.873], [-2.148, 4.448, -12.873], [-3.978, 10.907, -12.597], [-4.663, 6.62, -12.508], [0.316, 2.613, -12.478], [0.368, 6.312, -12.348], [-2.35, 6.483, -10.863], [-6.632, 7.77, -10.588], [3.721, 4.264, -10.398], [-6.99, 10.416, -10.188], [0.919, 4.342, -10.3], [-4.361, 10.284, -9.613], [-1.067, 2.571, -9.529], [-0.175, 6.696, -9.382], [-4.585, 6.446, -9.313], [-0.02, 8.736, -7.668], [-4.338, 8.523, -7.647], [0.058, -0.037, -7.798], [0.001, 4.413, -7.726], [-2.179, 8.716, -6.152], [-6.537, 8.716, -6.152], [2.179, 4.358, -6.152], [-2.179, 4.358, -6.152], [-2.179, 6.537, -4.608], [-2.179, 10.896, -4.608], [2.179, 2.179, -4.608], [2.179, 6.537, -4.608], [0.0, 6.537, -3.064], [-4.358, 6.537, -3.064], [-4.358, 10.896, -3.064], [0.0, 2.179, -3.064], [0.0, 8.716, -1.532], [-4.358, 8.716, -1.532], [0.0, 0.0, -1.532], [0.0, 4.358, -1.532], [-2.179, 8.716, 0.0], [-6.537, 8.716, 0.0], [2.179, 4.358, 0.0], [-2.179, 4.358, 0.0], [-2.179, 6.537, 1.544], [-2.179, 10.896, 1.544], [2.179, 2.179, 1.544], [2.179, 6.537, 1.544], [0.0, 6.537, 3.088], [-4.358, 6.537, 3.088], [-4.358, 10.896, 3.088], [0.0, 2.179, 3.088], [0.0, 8.716, 4.62], [-4.358, 8.716, 4.62], [0.0, 0.0, 4.62], [0.0, 4.358, 4.62], [-2.179, 8.716, 6.152], [-6.537, 8.716, 6.152], [2.179, 4.358, 6.152], [-2.179, 4.358, 6.152], [-2.131, 6.566, 7.681], [-2.22, 10.87, 7.683], [2.151, 2.212, 7.703], [2.19, 6.504, 7.704], [-4.353, 6.54, 9.132], [0.017, 6.493, 9.269], [-4.381, 10.894, 9.242], [-0.008, 2.136, 9.295], [-7.601, 8.671, 10.391], [-1.137, 4.325, 10.354], [-3.59, 4.413, 10.486], [-5.149, 8.667, 10.501], [0.13, 6.661, 12.381], [-4.306, 6.636, 12.376], [-4.422, 10.751, 12.382], [-0.104, 2.109, 12.381], [2.11, 4.246, 12.838], [-2.09, 8.803, 12.856], [-6.728, 8.622, 13.043], [-2.002, 4.51, 13.004], [-4.351, 8.738, 14.991], [-2.166, 2.18, 14.902], [-2.174, 10.883, 15.129], [0.058, 4.353, 15.166], [4.144, 4.173, 15.147], [-4.192, 4.575, 15.051], [-1.949, 6.74, 15.066], [1.965, 2.039, 15.066], [-2.119, 4.743, 17.425], [0.38, 6.561, 17.502], [-4.241, 10.693, 17.428], [-6.742, 8.805, 17.583], [-4.28, 6.908, 17.504], [-1.763, 8.779, 17.52], [2.027, 3.899, 17.642], [-0.449, 2.031, 17.511], [-2.054, 6.871, 19.84], [-3.928, 4.364, 19.929], [-4.476, 12.587, 20.055], [-7.096, 10.751, 20.038], [-4.393, 9.08, 19.991], [-6.243, 6.568, 19.868], [2.155, 6.052, 20.075], [-0.385, 4.269, 19.951]]}, "structure_relaxed_in_r2scan": {"lattice_angstrom": [[4.358, 4.358, 0.0], [-8.716, 8.716, 0.0], [4.166, -2.388, 37.437]], "species": ["Zr", "Zr", "Zr", "Zr", "Zr", "Zr", "Zr", "Zr", "Sb", "Sb", "Sb", "Sb", "Zr", "Zr", "Zr", "Zr", "Al", "Al", "Zr", "Al", "Al", "Sb", "Sb", "Sb", "Sb", "Ga", "Ga", "Ga", "Ga", "Sb", "Sb", "Sb", "Sb", "Al", "Al", "Al", "Al", "Sb", "Sb", "Sb", "Sb", "Ga", "Ga", "Ga", "Ga", "Sb", "Sb", "Sb", "Sb", "Al", "Al", "Al", "Al", "Sb", "Sb", "Sb", "Sb", "Ga", "Ga", "Ga", "Ga", "Sb", "Sb", "Sb", "Sb", "Al", "Al", "Al", "Al", "Sb", "Sb", "Sb", "Sb", "Ga", "Ga", "Ga", "Ga", "Zr", "Zr", "Zr", "Zr", "Sb", "Sb", "Sb", "Sb", "Zr", "Zr", "Zr", "Zr", "Zr", "Zr", "Zr", "Zr", "Zr", "Zr", "Zr", "Zr", "Zr", "Zr", "Zr", "Zr", "Zr", "Zr", "Zr", "Zr", "Zr", "Zr", "Zr", "Zr"], "cartesian_positions_angstrom": [[-8.485, 8.932, -15.335], [-6.316, 11.116, -15.303], [-2.039, 6.672, -15.176], [0.134, 8.855, -15.114], [-1.924, 2.413, -15.139], [-4.184, 8.852, -15.15], [-6.373, 6.673, -15.183], [0.205, 4.61, -15.112], [2.566, 4.473, -13.127], [-6.483, 9.008, -13.101], [-2.012, 8.69, -12.855], [-2.049, 4.655, -12.888], [-4.116, 10.9, -12.586], [-4.608, 6.73, -12.539], [0.144, 2.527, -12.469], [0.654, 6.525, -12.152], [-2.395, 6.68, -10.859], [-6.727, 7.658, -10.513], [3.633, 4.243, -10.412], [-7.039, 10.372, -10.244], [0.753, 4.26, -10.208], [-4.41, 10.234, -9.628], [-1.498, 2.621, -9.875], [-0.401, 6.625, -9.244], [-4.65, 6.45, -9.298], [-0.017, 8.71, -7.671], [-4.344, 8.51, -7.629], [0.058, 0.032, -7.812], [-0.016, 4.242, -7.739], [-2.179, 8.716, -6.152], [-6.537, 8.716, -6.152], [2.179, 4.358, -6.152], [-2.179, 4.358, -6.152], [-2.179, 6.537, -4.608], [-2.179, 10.896, -4.608], [2.179, 2.179, -4.608], [2.179, 6.537, -4.608], [0.0, 6.537, -3.064], [-4.358, 6.537, -3.064], [-4.358, 10.896, -3.064], [0.0, 2.179, -3.064], [0.0, 8.716, -1.532], [-4.358, 8.716, -1.532], [0.0, 0.0, -1.532], [0.0, 4.358, -1.532], [-2.179, 8.716, 0.0], [-6.537, 8.716, 0.0], [2.179, 4.358, 0.0], [-2.179, 4.358, 0.0], [-2.179, 6.537, 1.544], [-2.179, 10.896, 1.544], [2.179, 2.179, 1.544], [2.179, 6.537, 1.544], [0.0, 6.537, 3.088], [-4.358, 6.537, 3.088], [-4.358, 10.896, 3.088], [0.0, 2.179, 3.088], [0.0, 8.716, 4.62], [-4.358, 8.716, 4.62], [0.0, 0.0, 4.62], [0.0, 4.358, 4.62], [-2.179, 8.716, 6.152], [-6.537, 8.716, 6.152], [2.179, 4.358, 6.152], [-2.179, 4.358, 6.152], [-2.174, 6.557, 7.702], [-2.182, 10.876, 7.701], [2.179, 2.2, 7.706], [2.182, 6.517, 7.704], [-4.357, 6.534, 9.232], [0.002, 6.529, 9.247], [-4.357, 10.896, 9.249], [-0.0, 2.177, 9.25], [-7.749, 8.714, 10.445], [-0.967, 4.354, 10.446], [-3.436, 4.356, 10.452], [-5.28, 8.71, 10.461], [0.012, 6.528, 12.387], [-4.36, 6.539, 12.407], [-4.367, 10.864, 12.387], [-0.002, 2.173, 12.412], [2.179, 4.345, 12.834], [-2.176, 8.71, 12.826], [-6.566, 8.691, 13.077], [-2.17, 4.364, 13.07], [-4.335, 8.702, 15.155], [-2.164, 2.187, 15.094], [-2.198, 10.881, 15.109], [0.042, 4.376, 15.174], [4.301, 4.326, 15.183], [-4.39, 4.352, 15.151], [-2.177, 6.533, 15.101], [2.156, 2.15, 15.1], [-2.208, 4.344, 17.516], [-0.002, 6.524, 17.488], [-4.381, 10.873, 17.498], [-6.561, 8.712, 17.532], [-4.373, 6.541, 17.51], [-2.176, 8.71, 17.496], [2.169, 4.331, 17.532], [-0.019, 2.16, 17.522], [-2.164, 6.485, 19.811], [-4.342, 4.297, 19.851], [-4.366, 13.05, 19.908], [-6.573, 10.879, 19.908], [-4.364, 8.765, 19.86], [-6.554, 6.56, 19.838], [2.171, 6.48, 19.886], [-0.047, 4.306, 19.886]]}}, {"contact_face": "(10-10)", "contact_strains_percent": [0.1, -5.5], "area_angstrom2": 95.0, "formula": "Al20Ga20Sb45Zr56", "electron_barrier_eV": 0.44, "hole_barrier_eV": 0.41, "interface_energy_J_per_m2": -0.62, "rough_electron_barriers_at_the_semiconductors_upper_and_lower_faces_from_the_field_in_its_middle_eV": [0.52, 0.35], "k_mesh": [4, 4, 1], "largest_force_eV_per_angstrom": 0.09, "relaxation_settled": true, "thickest_mixed_layer_angstrom": 2.7, "contact_atoms": 56, "contact_atoms_over_3.6_angstrom_from_the_semiconductors": 25, "structure_from_the_learned_potential": {"lattice_angstrom": [[4.358, 8.716, 0.0], [-8.716, 4.358, 0.0], [3.119, -0.882, 39.275]], "species": ["Zr", "Zr", "Zr", "Zr", "Zr", "Zr", "Zr", "Zr", "Zr", "Zr", "Zr", "Zr", "Zr", "Zr", "Zr", "Zr", "Zr", "Zr", "Sb", "Sb", "Al", "Sb", "Sb", "Zr", "Sb", "Al", "Al", "Al", "Zr", "Al", "Sb", "Sb", "Sb", "Sb", "Sb", "Ga", "Ga", "Ga", "Ga", "Ga", "Sb", "Sb", "Sb", "Sb", "Sb", "Al", "Al", "Al", "Al", "Al", "Sb", "Sb", "Sb", "Sb", "Sb", "Ga", "Ga", "Ga", "Ga", "Ga", "Sb", "Sb", "Sb", "Sb", "Sb", "Al", "Al", "Al", "Al", "Al", "Sb", "Sb", "Sb", "Sb", "Sb", "Ga", "Ga", "Ga", "Ga", "Ga", "Sb", "Sb", "Sb", "Sb", "Sb", "Al", "Al", "Al", "Al", "Al", "Sb", "Sb", "Sb", "Sb", "Sb", "Ga", "Ga", "Ga", "Ga", "Zr", "Sb", "Sb", "Zr", "Zr", "Sb", "Zr", "Zr", "Sb", "Zr", "Sb", "Ga", "Zr", "Zr", "Zr", "Zr", "Zr", "Zr", "Zr", "Zr", "Zr", "Zr", "Zr", "Zr", "Zr", "Zr", "Zr", "Zr", "Zr", "Zr", "Zr", "Zr", "Zr", "Zr", "Zr", "Zr", "Zr", "Zr", "Zr", "Zr", "Zr", "Zr"], "cartesian_positions_angstrom": [[-6.143, 3.081, -16.748], [-4.655, 6.043, -16.725], [-0.36, 3.909, -16.585], [-1.808, 0.973, -16.734], [-3.256, 8.978, -16.557], [1.108, 6.705, -16.553], [-7.638, 5.627, -15.894], [-0.314, 9.242, -15.6], [-1.842, 6.345, -15.545], [-4.811, 11.414, -15.495], [-6.199, 8.445, -15.395], [-3.294, 3.404, -15.378], [-2.184, 11.079, -13.849], [-5.257, 5.475, -13.793], [-0.563, 3.038, -13.622], [-3.422, 8.191, -13.482], [0.698, 6.095, -13.484], [2.169, 8.87, -13.5], [-8.145, 4.708, -13.23], [-2.385, 5.231, -12.85], [-5.02, 10.508, -12.746], [-0.616, 8.687, -12.726], [-6.403, 8.076, -12.464], [-3.84, 2.642, -12.375], [-6.129, 4.036, -11.253], [-1.8, 1.374, -10.918], [2.087, 7.392, -10.885], [-2.428, 7.027, -10.803], [-2.386, 9.968, -10.861], [-6.432, 6.512, -10.328], [-4.205, 2.097, -9.387], [-0.084, 6.59, -9.459], [-4.564, 10.942, -9.264], [-0.028, 2.172, -9.134], [-4.24, 6.524, -8.962], [-4.337, 4.2, -7.68], [-4.386, 8.802, -7.653], [0.003, -0.029, -7.653], [-0.018, 4.465, -7.743], [0.02, 8.662, -7.753], [-6.537, 4.358, -6.152], [2.179, 4.358, -6.152], [2.179, 8.716, -6.152], [-2.179, 4.358, -6.152], [-2.179, 8.716, -6.152], [-2.179, 10.896, -4.608], [-6.537, 6.537, -4.608], [2.179, 6.537, -4.608], [-2.179, 2.179, -4.608], [-2.179, 6.537, -4.608], [-4.358, 2.179, -3.064], [-4.358, 6.537, -3.064], [-4.358, 10.896, -3.064], [0.0, 2.179, -3.064], [0.0, 6.537, -3.064], [-4.358, 4.358, -1.532], [-4.358, 8.716, -1.532], [0.0, 0.0, -1.532], [0.0, 4.358, -1.532], [0.0, 8.716, -1.532], [-6.537, 4.358, 0.0], [2.179, 4.358, 0.0], [2.179, 8.716, 0.0], [-2.179, 4.358, 0.0], [-2.179, 8.716, 0.0], [-2.179, 10.896, 1.544], [-6.537, 6.537, 1.544], [2.179, 6.537, 1.544], [-2.179, 2.179, 1.544], [-2.179, 6.537, 1.544], [-4.358, 2.179, 3.088], [-4.358, 6.537, 3.088], [-4.358, 10.896, 3.088], [0.0, 2.179, 3.088], [0.0, 6.537, 3.088], [-4.358, 4.358, 4.62], [-4.358, 8.716, 4.62], [0.0, 0.0, 4.62], [0.0, 4.358, 4.62], [0.0, 8.716, 4.62], [-6.537, 4.358, 6.152], [2.179, 4.358, 6.152], [2.179, 8.716, 6.152], [-2.179, 4.358, 6.152], [-2.179, 8.716, 6.152], [-2.236, 10.87, 7.678], [-6.514, 6.559, 7.654], [1.982, 6.529, 7.708], [-2.078, 2.21, 7.69], [-2.096, 6.51, 7.738], [-4.492, 10.824, 9.088], [-4.332, 2.222, 9.158], [0.112, 2.42, 9.228], [-4.35, 6.476, 9.237], [-0.072, 6.281, 9.497], [-8.094, 4.37, 10.256], [-5.477, 4.298, 10.652], [0.188, 8.707, 10.745], [-4.646, 8.754, 10.78], [0.478, 3.915, 11.878], [-2.248, 9.958, 12.103], [-1.07, 1.106, 12.187], [-3.821, 2.484, 12.179], [-4.2, 6.211, 12.235], [1.915, 6.406, 12.432], [-7.146, 4.113, 12.971], [-0.575, 7.723, 13.29], [-1.834, 4.904, 13.497], [-4.708, 9.21, 13.566], [-6.402, 6.717, 14.088], [0.831, 9.935, 14.565], [2.814, 7.909, 14.758], [-0.702, 2.346, 14.813], [-4.418, 4.162, 14.897], [1.025, 5.169, 15.001], [-1.9, 10.346, 15.002], [-3.162, 7.275, 15.165], [-7.411, 4.441, 16.262], [-0.113, 8.002, 16.508], [-1.638, 5.021, 16.665], [-4.556, 10.114, 16.64], [-5.957, 7.42, 16.882], [-3.056, 2.203, 17.082], [-0.092, 2.602, 17.898], [-4.554, 4.827, 17.85], [2.873, 8.366, 17.833], [-1.697, 10.601, 17.96], [1.257, 5.584, 17.998], [-2.94, 7.667, 18.036], [-6.663, 5.802, 19.663], [-2.278, 3.868, 19.694], [-3.767, 11.764, 19.721], [0.578, 9.36, 19.599], [-5.174, 8.902, 19.621], [-0.827, 6.615, 19.799], [-0.884, 1.25, 20.738], [-5.174, 3.235, 20.674], [2.07, 6.975, 20.886], [-2.31, 9.169, 20.894], [0.671, 4.01, 20.812], [-3.802, 6.378, 20.798]]}, "structure_relaxed_in_r2scan": {"lattice_angstrom": [[4.358, 8.716, 0.0], [-8.716, 4.358, 0.0], [3.16, -0.848, 39.278]], "species": ["Zr", "Zr", "Zr", "Zr", "Zr", "Zr", "Zr", "Zr", "Zr", "Zr", "Zr", "Zr", "Zr", "Zr", "Zr", "Zr", "Zr", "Zr", "Sb", "Sb", "Al", "Sb", "Sb", "Zr", "Sb", "Al", "Al", "Al", "Zr", "Al", "Sb", "Sb", "Sb", "Sb", "Sb", "Ga", "Ga", "Ga", "Ga", "Ga", "Sb", "Sb", "Sb", "Sb", "Sb", "Al", "Al", "Al", "Al", "Al", "Sb", "Sb", "Sb", "Sb", "Sb", "Ga", "Ga", "Ga", "Ga", "Ga", "Sb", "Sb", "Sb", "Sb", "Sb", "Al", "Al", "Al", "Al", "Al", "Sb", "Sb", "Sb", "Sb", "Sb", "Ga", "Ga", "Ga", "Ga", "Ga", "Sb", "Sb", "Sb", "Sb", "Sb", "Al", "Al", "Al", "Al", "Al", "Sb", "Sb", "Sb", "Sb", "Sb", "Ga", "Ga", "Ga", "Ga", "Zr", "Sb", "Sb", "Zr", "Zr", "Sb", "Zr", "Zr", "Sb", "Zr", "Sb", "Ga", "Zr", "Zr", "Zr", "Zr", "Zr", "Zr", "Zr", "Zr", "Zr", "Zr", "Zr", "Zr", "Zr", "Zr", "Zr", "Zr", "Zr", "Zr", "Zr", "Zr", "Zr", "Zr", "Zr", "Zr", "Zr", "Zr", "Zr", "Zr", "Zr", "Zr"], "cartesian_positions_angstrom": [[-6.162, 3.051, -16.726], [-4.692, 5.977, -16.695], [-0.359, 3.916, -16.577], [-1.824, 0.972, -16.745], [-3.275, 8.963, -16.549], [1.126, 6.728, -16.577], [-7.661, 5.648, -15.848], [-0.341, 9.214, -15.595], [-1.848, 6.323, -15.621], [-4.785, 11.41, -15.484], [-6.228, 8.436, -15.466], [-3.306, 3.411, -15.332], [-2.18, 11.088, -13.832], [-5.227, 5.476, -13.76], [-0.552, 3.062, -13.614], [-3.384, 8.216, -13.502], [0.662, 6.112, -13.533], [2.172, 8.876, -13.529], [-8.147, 4.711, -13.189], [-2.37, 5.22, -12.887], [-5.02, 10.522, -12.748], [-0.575, 8.699, -12.7], [-6.375, 8.114, -12.52], [-3.801, 2.642, -12.39], [-6.11, 4.025, -11.244], [-1.762, 1.399, -10.921], [2.07, 7.411, -10.898], [-2.48, 7.003, -10.822], [-2.258, 9.968, -10.766], [-6.431, 6.526, -10.385], [-4.123, 2.122, -9.351], [-0.111, 6.597, -9.463], [-4.564, 10.928, -9.285], [0.003, 2.172, -9.123], [-4.262, 6.512, -8.961], [-4.343, 4.221, -7.66], [-4.386, 8.8, -7.649], [0.014, -0.04, -7.658], [-0.019, 4.46, -7.732], [0.01, 8.66, -7.742], [-6.537, 4.358, -6.152], [2.179, 4.358, -6.152], [2.179, 8.716, -6.152], [-2.179, 4.358, -6.152], [-2.179, 8.716, -6.152], [-2.179, 10.896, -4.608], [-6.537, 6.537, -4.608], [2.179, 6.537, -4.608], [-2.179, 2.179, -4.608], [-2.179, 6.537, -4.608], [-4.358, 2.179, -3.064], [-4.358, 6.537, -3.064], [-4.358, 10.896, -3.064], [0.0, 2.179, -3.064], [0.0, 6.537, -3.064], [-4.358, 4.358, -1.532], [-4.358, 8.716, -1.532], [0.0, 0.0, -1.532], [0.0, 4.358, -1.532], [0.0, 8.716, -1.532], [-6.537, 4.358, 0.0], [2.179, 4.358, 0.0], [2.179, 8.716, 0.0], [-2.179, 4.358, 0.0], [-2.179, 8.716, 0.0], [-2.179, 10.896, 1.544], [-6.537, 6.537, 1.544], [2.179, 6.537, 1.544], [-2.179, 2.179, 1.544], [-2.179, 6.537, 1.544], [-4.358, 2.179, 3.088], [-4.358, 6.537, 3.088], [-4.358, 10.896, 3.088], [0.0, 2.179, 3.088], [0.0, 6.537, 3.088], [-4.358, 4.358, 4.62], [-4.358, 8.716, 4.62], [0.0, 0.0, 4.62], [0.0, 4.358, 4.62], [0.0, 8.716, 4.62], [-6.537, 4.358, 6.152], [2.179, 4.358, 6.152], [2.179, 8.716, 6.152], [-2.179, 4.358, 6.152], [-2.179, 8.716, 6.152], [-2.227, 10.87, 7.67], [-6.515, 6.563, 7.664], [1.983, 6.533, 7.714], [-2.086, 2.207, 7.696], [-2.108, 6.52, 7.74], [-4.482, 10.823, 9.094], [-4.346, 2.226, 9.16], [0.096, 2.392, 9.233], [-4.365, 6.485, 9.254], [-0.079, 6.301, 9.506], [-8.098, 4.373, 10.273], [-5.46, 4.302, 10.645], [0.193, 8.737, 10.743], [-4.642, 8.781, 10.811], [0.445, 3.891, 11.898], [-2.28, 9.96, 12.088], [-1.098, 1.101, 12.229], [-3.879, 2.514, 12.22], [-4.198, 6.201, 12.259], [1.924, 6.361, 12.398], [-7.144, 4.096, 12.962], [-0.586, 7.746, 13.257], [-1.85, 4.879, 13.523], [-4.714, 9.164, 13.609], [-6.422, 6.683, 14.108], [0.848, 9.897, 14.585], [2.802, 7.835, 14.773], [-0.706, 2.334, 14.852], [-4.432, 4.161, 14.932], [0.983, 5.104, 14.982], [-1.882, 10.321, 14.941], [-3.089, 7.282, 15.169], [-7.397, 4.428, 16.307], [-0.128, 7.999, 16.499], [-1.61, 5.029, 16.74], [-4.5, 10.104, 16.638], [-5.921, 7.452, 16.913], [-3.028, 2.233, 17.1], [-0.069, 2.646, 17.9], [-4.502, 4.873, 17.85], [2.886, 8.395, 17.798], [-1.63, 10.652, 17.927], [1.3, 5.648, 17.938], [-2.915, 7.674, 18.048], [-6.651, 5.781, 19.696], [-2.284, 3.844, 19.737], [-3.752, 11.759, 19.74], [0.601, 9.376, 19.602], [-5.19, 8.895, 19.668], [-0.799, 6.594, 19.866], [-0.868, 1.231, 20.706], [-5.177, 3.232, 20.721], [2.088, 6.996, 20.853], [-2.288, 9.182, 20.821], [0.648, 3.979, 20.793], [-3.766, 6.379, 20.806]]}}, {"contact_face": "(0001)", "contact_strains_percent": [5.6, -1.4], "area_angstrom2": 114.0, "formula": "Al24Ga24Sb55Zr73", "electron_barrier_eV": 0.39, "hole_barrier_eV": 0.45, "interface_energy_J_per_m2": -0.46, "k_mesh": [4, 2, 1], "largest_force_eV_per_angstrom": 0.067, "relaxation_settled": true, "thickest_mixed_layer_angstrom": 3.2, "contact_atoms": 73, "contact_atoms_over_3.6_angstrom_from_the_semiconductors": 30, "structure_from_the_learned_potential": {"lattice_angstrom": [[4.358, 8.716, 0.0], [-8.716, 8.716, 0.0], [3.761, 2.458, 40.406]], "species": ["Zr", "Zr", "Zr", "Zr", "Zr", "Zr", "Zr", "Zr", "Zr", "Zr", "Zr", "Zr", "Sb", "Zr", "Sb", "Zr", "Zr", "Zr", "Zr", "Zr", "Zr", "Zr", "Zr", "Zr", "Sb", "Al", "Al", "Sb", "Sb", "Sb", "Zr", "Al", "Sb", "Zr", "Zr", "Al", "Al", "Al", "Sb", "Sb", "Sb", "Sb", "Sb", "Sb", "Ga", "Ga", "Ga", "Ga", "Ga", "Ga", "Sb", "Sb", "Sb", "Sb", "Sb", "Sb", "Al", "Al", "Al", "Al", "Al", "Al", "Sb", "Sb", "Sb", "Sb", "Sb", "Sb", "Ga", "Ga", "Ga", "Ga", "Ga", "Ga", "Sb", "Sb", "Sb", "Sb", "Sb", "Sb", "Al", "Al", "Al", "Al", "Al", "Al", "Sb", "Sb", "Sb", "Sb", "Sb", "Sb", "Ga", "Ga", "Ga", "Ga", "Ga", "Ga", "Sb", "Sb", "Sb", "Sb", "Sb", "Sb", "Al", "Al", "Al", "Al", "Al", "Al", "Sb", "Sb", "Sb", "Sb", "Sb", "Sb", "Ga", "Ga", "Zr", "Ga", "Zr", "Ga", "Sb", "Ga", "Sb", "Ga", "Sb", "Zr", "Zr", "Zr", "Zr", "Zr", "Zr", "Zr", "Zr", "Zr", "Sb", "Zr", "Sb", "Sb", "Zr", "Zr", "Zr", "Zr", "Zr", "Zr", "Zr", "Zr", "Zr", "Zr", "Zr", "Zr", "Zr", "Zr", "Zr", "Zr", "Zr", "Zr", "Zr", "Zr", "Zr", "Zr", "Zr", "Zr", "Zr", "Zr", "Zr", "Zr", "Zr", "Zr", "Zr", "Zr", "Zr", "Zr", "Zr", "Zr"], "cartesian_positions_angstrom": [[-6.037, 13.405, -16.902], [-0.063, 5.873, -16.769], [-5.605, 8.1, -16.943], [-1.315, 2.676, -16.728], [-2.238, 13.879, -16.673], [-1.708, 8.914, -16.885], [1.41, 8.776, -16.591], [-3.922, 11.012, -16.517], [-4.475, 16.311, -16.831], [-3.259, 6.072, -16.935], [-7.287, 10.53, -16.592], [-0.165, 11.751, -16.465], [-2.152, 4.526, -14.666], [2.268, 6.797, -14.442], [-3.76, 8.291, -14.742], [-4.28, 13.256, -14.442], [-6.992, 7.29, -14.359], [-1.006, 7.284, -14.232], [0.622, 3.913, -14.277], [-5.66, 10.432, -13.935], [-0.302, 0.792, -14.119], [0.903, 10.289, -13.992], [-0.372, 14.049, -13.97], [-2.151, 10.755, -13.883], [-2.501, 13.314, -12.156], [0.711, 6.153, -12.043], [-1.056, 8.766, -11.911], [2.053, 8.682, -11.929], [-6.104, 12.839, -12.127], [-6.948, 8.784, -11.855], [-4.71, 15.368, -11.824], [-0.911, 2.92, -11.955], [0.752, 12.121, -11.742], [-3.893, 8.329, -11.864], [-2.074, 5.881, -11.545], [-2.461, 10.814, -10.887], [-6.503, 6.539, -10.321], [-6.678, 10.944, -10.323], [-4.068, 6.531, -9.324], [-0.182, 6.459, -9.405], [-0.265, 10.938, -9.298], [-0.35, 2.248, -9.263], [-4.395, 10.804, -9.089], [-4.502, 15.236, -9.017], [-4.36, 4.331, -7.705], [-4.335, 8.6, -7.635], [-4.348, 13.041, -7.607], [-0.017, 0.068, -7.682], [-0.01, 4.388, -7.739], [0.026, 8.652, -7.819], [-2.179, 13.075, -6.152], [-6.537, 8.716, -6.152], [2.179, 4.358, -6.152], [2.179, 8.716, -6.152], [-2.179, 4.358, -6.152], [-2.179, 8.716, -6.152], [-2.179, 10.896, -4.608], [-6.537, 6.537, -4.608], [-6.537, 10.896, -4.608], [2.179, 6.537, -4.608], [-2.179, 2.179, -4.608], [-2.179, 6.537, -4.608], [0.0, 10.896, -3.064], [-4.358, 6.537, -3.064], [-4.358, 10.896, -3.064], [-4.358, 15.254, -3.064], [0.0, 2.179, -3.064], [0.0, 6.537, -3.064], [-4.358, 4.358, -1.532], [-4.358, 8.716, -1.532], [-4.358, 13.075, -1.532], [0.0, 0.0, -1.532], [0.0, 4.358, -1.532], [0.0, 8.716, -1.532], [-2.179, 13.075, 0.0], [-6.537, 8.716, 0.0], [2.179, 4.358, 0.0], [2.179, 8.716, 0.0], [-2.179, 4.358, 0.0], [-2.179, 8.716, 0.0], [-2.179, 10.896, 1.544], [-6.537, 6.537, 1.544], [-6.537, 10.896, 1.544], [2.179, 6.537, 1.544], [-2.179, 2.179, 1.544], [-2.179, 6.537, 1.544], [0.0, 10.896, 3.088], [-4.358, 6.537, 3.088], [-4.358, 10.896, 3.088], [-4.358, 15.254, 3.088], [0.0, 2.179, 3.088], [0.0, 6.537, 3.088], [-4.358, 4.358, 4.62], [-4.358, 8.716, 4.62], [-4.358, 13.075, 4.62], [0.0, 0.0, 4.62], [0.0, 4.358, 4.62], [0.0, 8.716, 4.62], [-2.179, 13.075, 6.152], [-6.537, 8.716, 6.152], [2.179, 4.358, 6.152], [2.179, 8.716, 6.152], [-2.179, 4.358, 6.152], [-2.179, 8.716, 6.152], [-2.149, 10.894, 7.618], [-6.563, 6.527, 7.666], [-6.592, 10.883, 7.661], [2.229, 6.577, 7.799], [-2.205, 2.182, 7.696], [-2.08, 6.505, 7.71], [-4.333, 6.993, 9.03], [-4.355, 10.945, 9.115], [-0.001, 2.473, 9.233], [-0.069, 10.824, 9.227], [-4.239, 15.268, 9.373], [-0.004, 6.645, 9.467], [-4.511, 13.117, 10.944], [-0.626, 8.944, 11.024], [-6.417, 11.013, 11.098], [-7.371, 8.171, 11.23], [-2.509, 6.632, 11.262], [0.451, 4.707, 11.396], [-2.665, 3.692, 11.344], [-3.829, 9.348, 11.303], [-1.937, 12.088, 11.429], [-5.391, 6.227, 11.394], [2.534, 7.854, 12.298], [-0.474, 1.698, 11.996], [2.557, 5.202, 13.44], [-1.863, 9.699, 13.429], [-5.523, 8.338, 13.301], [-4.16, 11.61, 13.489], [-0.274, 13.166, 13.564], [1.27, 10.288, 13.38], [-0.056, 7.131, 13.321], [-1.14, 4.355, 13.72], [-7.224, 11.164, 14.069], [4.554, 8.279, 14.288], [-2.989, 14.385, 13.884], [-2.99, 6.895, 14.162], [-0.952, 2.062, 15.913], [-3.726, 9.338, 15.96], [-2.32, 12.221, 15.985], [1.905, 7.86, 15.642], [-5.423, 6.466, 16.058], [-2.715, 4.716, 16.318], [0.218, 10.531, 16.221], [-5.477, 11.981, 16.452], [0.636, 4.927, 16.077], [-6.787, 9.232, 16.386], [-1.132, 7.586, 16.362], [-4.345, 14.798, 16.428], [-4.844, 4.229, 18.551], [2.166, 11.368, 18.775], [3.872, 8.619, 18.33], [-3.627, 12.812, 18.796], [-1.908, 10.014, 18.427], [0.786, 8.477, 18.654], [2.344, 5.7, 18.632], [-5.075, 9.83, 18.834], [-3.438, 7.095, 18.516], [-0.769, 5.52, 18.836], [0.941, 2.749, 18.579], [-6.6, 6.959, 18.936], [0.018, 10.842, 21.018], [2.589, 9.179, 21.084], [-4.422, 15.068, 21.153], [-3.161, 10.727, 21.03], [-1.397, 7.965, 20.95], [1.112, 6.266, 21.326], [-5.816, 12.194, 21.065], [-4.55, 7.782, 21.272], [-2.822, 5.051, 21.2], [-0.264, 3.39, 21.239], [-7.286, 9.294, 21.148], [-6.039, 4.848, 21.258]]}, "structure_relaxed_in_r2scan": {"lattice_angstrom": [[4.358, 8.716, 0.0], [-8.716, 8.716, 0.0], [3.669, 2.397, 40.362]], "species": ["Zr", "Zr", "Zr", "Zr", "Zr", "Zr", "Zr", "Zr", "Zr", "Zr", "Zr", "Zr", "Sb", "Zr", "Sb", "Zr", "Zr", "Zr", "Zr", "Zr", "Zr", "Zr", "Zr", "Zr", "Sb", "Al", "Al", "Sb", "Sb", "Sb", "Zr", "Al", "Sb", "Zr", "Zr", "Al", "Al", "Al", "Sb", "Sb", "Sb", "Sb", "Sb", "Sb", "Ga", "Ga", "Ga", "Ga", "Ga", "Ga", "Sb", "Sb", "Sb", "Sb", "Sb", "Sb", "Al", "Al", "Al", "Al", "Al", "Al", "Sb", "Sb", "Sb", "Sb", "Sb", "Sb", "Ga", "Ga", "Ga", "Ga", "Ga", "Ga", "Sb", "Sb", "Sb", "Sb", "Sb", "Sb", "Al", "Al", "Al", "Al", "Al", "Al", "Sb", "Sb", "Sb", "Sb", "Sb", "Sb", "Ga", "Ga", "Ga", "Ga", "Ga", "Ga", "Sb", "Sb", "Sb", "Sb", "Sb", "Sb", "Al", "Al", "Al", "Al", "Al", "Al", "Sb", "Sb", "Sb", "Sb", "Sb", "Sb", "Ga", "Ga", "Zr", "Ga", "Zr", "Ga", "Sb", "Ga", "Sb", "Ga", "Sb", "Zr", "Zr", "Zr", "Zr", "Zr", "Zr", "Zr", "Zr", "Zr", "Sb", "Zr", "Sb", "Sb", "Zr", "Zr", "Zr", "Zr", "Zr", "Zr", "Zr", "Zr", "Zr", "Zr", "Zr", "Zr", "Zr", "Zr", "Zr", "Zr", "Zr", "Zr", "Zr", "Zr", "Zr", "Zr", "Zr", "Zr", "Zr", "Zr", "Zr", "Zr", "Zr", "Zr", "Zr", "Zr", "Zr", "Zr", "Zr", "Zr"], "cartesian_positions_angstrom": [[-5.994, 13.388, -16.864], [0.03, 5.932, -16.713], [-5.546, 8.031, -16.901], [-1.217, 2.778, -16.723], [-2.269, 13.803, -16.626], [-1.565, 9.009, -16.833], [1.64, 8.85, -16.64], [-3.943, 10.978, -16.538], [-4.37, 16.239, -16.778], [-3.132, 6.203, -16.928], [-7.259, 10.475, -16.586], [-0.082, 11.844, -16.522], [-2.103, 4.63, -14.673], [2.279, 6.745, -14.481], [-3.644, 8.396, -14.704], [-4.307, 13.214, -14.436], [-6.963, 7.257, -14.308], [-0.901, 7.356, -14.178], [0.614, 3.906, -14.249], [-5.699, 10.399, -13.905], [-0.313, 0.764, -14.149], [0.979, 10.373, -14.122], [-0.327, 14.133, -13.955], [-2.068, 10.902, -13.902], [-2.516, 13.416, -12.177], [0.682, 6.042, -12.03], [-1.137, 8.738, -11.804], [1.847, 8.629, -12.033], [-6.095, 12.797, -12.11], [-7.062, 8.783, -11.822], [-4.825, 15.374, -11.84], [-0.994, 2.927, -12.001], [0.65, 12.132, -11.802], [-4.016, 8.303, -11.866], [-2.145, 5.909, -11.524], [-2.571, 10.833, -10.951], [-6.51, 6.582, -10.307], [-6.703, 10.93, -10.312], [-4.068, 6.502, -9.298], [-0.207, 6.427, -9.394], [-0.348, 10.913, -9.352], [-0.397, 2.258, -9.284], [-4.423, 10.793, -9.058], [-4.5, 15.246, -9.008], [-4.377, 4.3, -7.712], [-4.333, 8.578, -7.628], [-4.346, 13.04, -7.607], [-0.014, 0.088, -7.682], [-0.011, 4.37, -7.72], [0.031, 8.629, -7.825], [-2.179, 13.075, -6.152], [-6.537, 8.716, -6.152], [2.179, 4.358, -6.152], [2.179, 8.716, -6.152], [-2.179, 4.358, -6.152], [-2.179, 8.716, -6.152], [-2.179, 10.896, -4.608], [-6.537, 6.537, -4.608], [-6.537, 10.896, -4.608], [2.179, 6.537, -4.608], [-2.179, 2.179, -4.608], [-2.179, 6.537, -4.608], [0.0, 10.896, -3.064], [-4.358, 6.537, -3.064], [-4.358, 10.896, -3.064], [-4.358, 15.254, -3.064], [0.0, 2.179, -3.064], [0.0, 6.537, -3.064], [-4.358, 4.358, -1.532], [-4.358, 8.716, -1.532], [-4.358, 13.075, -1.532], [0.0, 0.0, -1.532], [0.0, 4.358, -1.532], [0.0, 8.716, -1.532], [-2.179, 13.075, 0.0], [-6.537, 8.716, 0.0], [2.179, 4.358, 0.0], [2.179, 8.716, 0.0], [-2.179, 4.358, 0.0], [-2.179, 8.716, 0.0], [-2.179, 10.896, 1.544], [-6.537, 6.537, 1.544], [-6.537, 10.896, 1.544], [2.179, 6.537, 1.544], [-2.179, 2.179, 1.544], [-2.179, 6.537, 1.544], [0.0, 10.896, 3.088], [-4.358, 6.537, 3.088], [-4.358, 10.896, 3.088], [-4.358, 15.254, 3.088], [0.0, 2.179, 3.088], [0.0, 6.537, 3.088], [-4.358, 4.358, 4.62], [-4.358, 8.716, 4.62], [-4.358, 13.075, 4.62], [0.0, 0.0, 4.62], [0.0, 4.358, 4.62], [0.0, 8.716, 4.62], [-2.179, 13.075, 6.152], [-6.537, 8.716, 6.152], [2.179, 4.358, 6.152], [2.179, 8.716, 6.152], [-2.179, 4.358, 6.152], [-2.179, 8.716, 6.152], [-2.132, 10.891, 7.624], [-6.552, 6.53, 7.685], [-6.566, 10.886, 7.668], [2.231, 6.585, 7.813], [-2.201, 2.169, 7.685], [-2.084, 6.506, 7.707], [-4.308, 7.025, 9.029], [-4.333, 10.997, 9.129], [0.008, 2.219, 9.234], [-0.042, 10.816, 9.233], [-4.228, 15.284, 9.405], [-0.008, 6.644, 9.43], [-4.47, 13.136, 10.975], [-0.595, 8.936, 11.058], [-6.45, 11.109, 11.119], [-7.393, 8.202, 11.232], [-2.518, 6.681, 11.333], [0.408, 4.836, 11.437], [-2.69, 3.737, 11.327], [-3.904, 9.365, 11.268], [-1.941, 12.068, 11.468], [-5.384, 6.268, 11.39], [2.471, 7.95, 12.291], [-0.52, 1.805, 12.015], [2.579, 5.334, 13.502], [-1.938, 9.68, 13.426], [-5.525, 8.362, 13.291], [-4.228, 11.635, 13.516], [-0.253, 13.237, 13.548], [1.238, 10.374, 13.412], [-0.059, 7.146, 13.446], [-1.14, 4.426, 13.709], [-7.244, 11.254, 14.063], [4.556, 8.321, 14.239], [-2.956, 14.399, 13.902], [-3.025, 6.933, 14.221], [-0.921, 2.144, 15.926], [-3.715, 9.402, 16.013], [-2.314, 12.223, 15.986], [1.952, 7.942, 15.601], [-5.406, 6.495, 16.107], [-2.754, 4.645, 16.296], [0.203, 10.442, 16.279], [-5.503, 12.005, 16.522], [0.674, 5.078, 16.093], [-6.778, 9.289, 16.31], [-1.158, 7.573, 16.426], [-4.363, 14.779, 16.419], [-4.831, 4.248, 18.505], [2.123, 11.336, 18.767], [3.883, 8.656, 18.27], [-3.652, 12.81, 18.807], [-1.893, 10.024, 18.464], [0.766, 8.418, 18.631], [2.333, 5.66, 18.657], [-5.119, 9.824, 18.83], [-3.413, 7.107, 18.534], [-0.823, 5.449, 18.824], [0.928, 2.71, 18.562], [-6.639, 6.999, 18.913], [-0.008, 10.861, 21.021], [2.575, 9.186, 21.066], [-4.471, 15.062, 21.108], [-3.218, 10.702, 21.049], [-1.417, 7.967, 20.973], [1.083, 6.291, 21.33], [-5.863, 12.19, 21.036], [-4.631, 7.767, 21.238], [-2.889, 5.061, 21.159], [-0.314, 3.425, 21.232], [-7.309, 9.302, 21.119], [-6.109, 4.85, 21.218]]}}], "notes_on_the_results": {"notes": ["in cells 2, 3 and 4 the two interfaces together are rich in the semiconductor's anions, as the search could choose among a face's endings and add atoms; a real contact with fewer to draw on could have another barrier", "at electron barriers under 0.15 eV the Fermi level is inside r²SCAN's own conduction band, whose electrons may hold the barrier up", "in all of its cells the two crystals have mixed, so the interface isn't abrupt: the barrier there is that of the mixed layer found, and not of the contact's own crystal and face, and the interface energy includes the heat of that reaction, as far as this thin cell and short search let it go", "the search could add or remove atoms at the chemical potentials given, as if from a reservoir, and the interface energy includes what that gained; had the two crystals been their only source, with pure elements left over or the alloy's proportions shifted, the same cells would give −0.48 J/m², or less if those elements reacted in turn", "along (001) this ordered alloy is a stack of pure planes, and the search tried only three of each face's four endings, so which parent compound's layer meets the contact, and a surplus of up to a plane, may come from that limit or from only a slight preference"]}, "run_times": ["structure search with the learned potential PET-MAD, 5 runs (87 to 176 atoms): 526 to 658 s each on 16 vCPUs (AMD EPYC, Intel Xeon).", "r²SCAN relaxation in our DFT code, 3 runs (87 to 141 atoms): 108 to 291 s each on 16 vCPUs (AMD EPYC, Intel Xeon).", "r²SCAN single point in our DFT code (87 atoms): 627 s on 16 vCPUs (Intel Xeon).", "r²SCAN single point in our DFT code (109 atoms): 81 s on 16 vCPUs (AMD EPYC).", "r²SCAN single point in our DFT code, 2 runs (141 to 176 atoms): 153 to 224 s each on 60 vCPUs (Intel Xeon).", "r²SCAN relaxation in our DFT code (176 atoms): 332 s on 60 vCPUs (Intel Xeon)."]}